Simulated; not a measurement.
{"material": "Ru(0001) on SnO₂(101) (rutile structure)", "family": "metal films on oxides and halides", "design": {"metal": "Ru(0001)", "substrate": "SnO2(101)"}, "interface": "Ru(0001) on SnO₂(101) (rutile structure)", "metal_structure": "hcp", "model": "A clean film on a clean face, at 0 K. It is strained to a common cell with at least six of its atoms to a layer, and never to a smaller one or a multiple of that, even where the two lattices match, so it usually meets the face at many different sites. The work of adhesion is the work to part them, or twice the metal's surface energy if that is less. The contact angle follows from it by the Young–Dupré equation.", "method": "r²SCAN+rVV10 with PAW at 450 eV, in the DFT code. The learned potential PET-MAD searched for the face's reconstruction and the film's placing, and DFT relaxed the lowest that it found, with the ceramic's lower half held and the film's outer layers rigid. There is no dipole correction. Each material's crystal and surface energy, and an insulator's band edges, were calculated once beforehand, and aren't among this design's timed runs.", "check_against_measurements": {"summary": "The work of adhesion was compared with published wetting, mostly read at second hand (Harding 1970, Ogino 1973, Li 1992, Gladkikh 2015, and others). Nearly all is of liquid drops, whose works were divided by 0.78, the median ratio of the liquids' measured tensions to the calculated surface energies. On 46 pairs, changes were 0.73 J/m² off, against 0.84 for predicting none, but changes of substrate alone were no better than predicting none, and Fe, Co and Ni on silica came out about 1 J/m² too low. So the least change is supported only for a change of metal. A single contact angle, fitted to all pairs, does better, at 0.60. Pairs that reacted in the laboratory were left out, though some are allowed here, such as Ti on MgO. The angle was not scored, and the height and the barrier are unchecked. Three pairs that were found later, on Y₂O₃ and BaTiO₃, were missed by 0.4 to 0.6 J/m², and leave those figures nearly as they are. Only 16 of the listed crystals were compared, so the rest are unchecked, as are films of Sb, Bi and compounds.", "properties": {"work of adhesion": {"bar": "missed, with an error in a change of 0.73 J/m² where at most 0.45 was allowed, and 73% of signs right where 80% were needed", "least_change_taken_as_resolved": "0.8 J/m²"}}, "failed": {"a work of adhesion's change between two substrates": "an error in a change of 0.68 J/m², against a bar of 0.45 and 0.60 for predicting no change"}}, "warnings": ["A barrier below about 1 eV may be no barrier at all, since r²SCAN's Fermi level stops near its own conduction edge, which lies up to 0.8 eV below HSE06's."], "work_of_adhesion_J_per_m2": 2.44, "work_to_part_J_per_m2": 2.44, "work_to_part_before_sides_relax_J_per_m2": 3.27, "work_to_part_by_PET_MAD_J_per_m2": 1.77, "given_back_as_sides_relax_J_per_m2": {"film": 0.06, "ceramic": 0.77}, "contact_angle_degrees": 104, "metal_surface_energy_J_per_m2": 3.24, "ceramic_surface_energy_mean_of_both_faces_J_per_m2": 1.94, "first_layer_above_highest_ceramic_atom_angstrom": 1.78, "first_layer_to_nearest_ceramic_atom": {"Ru–O": {"least_angstrom": 2.02, "mean_angstrom": 2.43, "film_atoms": 13, "film_atoms_near_the_least": 8, "near_means_within_angstrom": 0.35}, "Ru–Sn": {"least_angstrom": 2.73, "mean_angstrom": 3.07, "film_atoms": 13, "film_atoms_near_the_least": 6, "near_means_within_angstrom": 0.35}}, "in_the_top_angstrom_of_a_cell_of_the_bare_face": "2 O and 2 Sn", "area_angstrom2": 81.5, "film_principal_strains": [0.0615, -0.0617], "angle_as_laid_between_film_shortest_in_plane_bond_and_face_shortest_repeat_degrees": 9.8, "k_mesh": [4, 3, 1], "electron_barrier_with_HSE06_edges_eV": 0.23, "ceramic_HSE06_gap_on_its_mesh_eV": 2.92, "barrier_range_over_the_middle_atoms_eV": 0.54, "barrier_definition": "The bulk's HSE06 conduction edge, lined up on the electrostatic potential at the slab's middle atoms, less the slab's r²SCAN+rVV10 Fermi level. The range is the span of those atoms' line-ups. That span is between single sites of a thin, relaxed slab, and isn't the mean's error. In 173 test designs the innermost atoms alone moved the mean by at most about 0.25 eV.", "bulk_HSE06_and_r2SCAN_edges_seconds_on_16_CPUs": 33, "structure_relaxed_by_PET_MAD": {"cell_angstrom": [[-5.723, 4.746, 0.0], [-5.723, -9.492, 0.0], [0.0, 0.0, 28.864]], "elements": ["O", "O", "O", "O", "O", "O", "Sn", "Sn", "Sn", "Sn", "Sn", "Sn", "O", "O", "O", "O", "O", "O", "O", "O", "O", "O", "O", "O", "Sn", "Sn", "Sn", "Sn", "Sn", "Sn", "O", "O", "O", "O", "O", "O", "O", "O", "O", "O", "O", "O", "Sn", "Sn", "Sn", "Sn", "Sn", "Sn", "O", "O", "O", "O", "O", "O", "O", "O", "O", "O", "O", "O", "Sn", "Sn", "Sn", "Sn", "Sn", "Sn", "O", "O", "O", "O", "O", "O", "Ru", "Ru", "Ru", "Ru", "Ru", "Ru", "Ru", "Ru", "Ru", "Ru", "Ru", "Ru", "Ru", "Ru", "Ru", "Ru", "Ru", "Ru", "Ru", "Ru", "Ru", "Ru", "Ru", "Ru", "Ru", "Ru", "Ru", "Ru", "Ru", "Ru", "Ru", "Ru", "Ru", "Ru", "Ru", "Ru", "Ru", "Ru", "Ru", "Ru", "Ru", "Ru", "Ru", "Ru", "Ru", "Ru", "Ru", "Ru", "Ru", "Ru", "Ru", "Ru"], "positions_angstrom": [[-4.739, -6.24, 5.5], [-4.739, 3.252, 5.5], [-4.739, -1.494, 5.5], [-7.601, -0.881, 5.5], [-7.601, -5.627, 5.5], [-1.878, -0.881, 5.5], [-6.362, -2.191, 6.372], [-6.362, -6.936, 6.372], [-6.362, 2.555, 6.372], [-9.223, -4.93, 6.372], [-3.501, -0.184, 6.372], [-3.501, -4.93, 6.372], [-8.072, -3.282, 7.063], [-2.35, 1.464, 7.063], [-2.35, -3.282, 7.063], [-5.211, -8.584, 7.063], [-5.211, 0.908, 7.063], [-5.211, -3.838, 7.063], [-6.555, -1.454, 8.25], [-6.555, -6.2, 8.25], [-6.555, 3.292, 8.25], [-3.694, -5.666, 8.251], [-9.416, -5.666, 8.251], [-3.694, -0.92, 8.251], [-8.227, -2.419, 8.975], [-8.227, -7.165, 8.975], [-2.504, -2.419, 8.975], [-11.088, -4.701, 8.975], [-5.366, 0.045, 8.975], [-5.366, -4.701, 8.975], [-7.017, -3.824, 9.797], [-1.295, 0.922, 9.797], [-7.017, 0.922, 9.797], [-9.879, -3.295, 9.797], [-4.156, 1.451, 9.797], [-4.156, -3.295, 9.797], [-5.48, -5.622, 10.857], [-5.45, 3.878, 10.86], [-5.461, -0.883, 10.851], [-8.327, -1.505, 10.858], [-8.33, -6.234, 10.86], [-2.586, -1.503, 10.851], [-4.31, -7.112, 11.654], [-4.286, 2.356, 11.646], [-4.28, -2.382, 11.614], [-7.179, -4.72, 11.639], [-1.417, -0.001, 11.652], [-7.147, 0.004, 11.624], [-5.949, -3.266, 12.468], [-5.989, -7.982, 12.521], [-5.977, 1.495, 12.463], [-8.846, -3.82, 12.534], [-3.123, 0.833, 12.456], [-3.114, -3.889, 12.425], [-4.435, -6.184, 13.518], [-4.383, 3.267, 13.495], [-4.32, -1.564, 13.485], [-7.263, -0.906, 13.483], [-7.258, -5.558, 13.5], [-1.45, -0.874, 13.53], [-6.047, -2.296, 14.286], [-6.166, -7.02, 14.346], [-6.028, 2.358, 14.347], [-8.958, -4.786, 14.379], [-3.182, -0.1, 14.33], [-3.224, -4.769, 14.28], [-7.662, -3.211, 15.145], [-2.311, 1.66, 14.982], [-2.078, -3.24, 14.988], [-10.602, -3.673, 15.246], [-5.048, 0.566, 14.944], [-4.811, -3.73, 15.23], [-12.149, -1.555, 17.01], [-9.624, -2.763, 17.035], [-12.817, 0.952, 17.028], [-14.201, -3.105, 16.955], [-11.71, -4.202, 17.011], [-14.849, -0.644, 17.073], [-14.018, -5.656, 16.978], [-11.379, -6.708, 17.032], [-16.216, -7.161, 16.943], [-13.502, -8.165, 16.985], [-16.57, -4.516, 16.926], [-15.611, -9.704, 16.92], [-13.063, -10.742, 16.966], [-13.703, -1.726, 19.098], [-11.162, -2.765, 19.078], [-14.226, 0.829, 19.1], [-15.914, -3.155, 19.037], [-13.332, -4.287, 19.064], [-10.745, -5.332, 19.129], [-15.568, -5.717, 19.028], [-12.9, -6.818, 19.102], [-17.754, -7.168, 19.05], [-15.057, -8.292, 19.059], [-12.428, -9.362, 19.03], [-11.554, -0.207, 19.102], [-14.636, -10.835, 19.064], [-12.177, -1.628, 21.236], [-9.536, -2.724, 21.236], [-12.617, 0.927, 21.236], [-14.378, -3.089, 21.236], [-11.737, -4.184, 21.236], [-14.818, -0.533, 21.236], [-13.938, -5.644, 21.236], [-11.297, -6.74, 21.236], [-16.139, -7.105, 21.236], [-13.498, -8.2, 21.236], [-16.579, -4.549, 21.236], [-15.699, -9.66, 21.236], [-13.058, -10.755, 21.236], [-13.791, -1.75, 23.364], [-11.15, -2.845, 23.364], [-14.231, 0.805, 23.364], [-15.992, -3.21, 23.364], [-13.351, -4.306, 23.364], [-10.71, -5.401, 23.364], [-15.552, -5.766, 23.364], [-12.911, -6.861, 23.364], [-17.753, -7.226, 23.364], [-15.112, -8.322, 23.364], [-12.471, -9.417, 23.364], [-11.59, -0.29, 23.364], [-14.672, -10.877, 23.364]]}, "structure_relaxed_by_DFT": {"cell_angstrom": [[-5.723, 4.746, 0.0], [-5.723, -9.492, 0.0], [0.0, 0.0, 28.864]], "elements": ["O", "O", "O", "O", "O", "O", "Sn", "Sn", "Sn", "Sn", "Sn", "Sn", "O", "O", "O", "O", "O", "O", "O", "O", "O", "O", "O", "O", "Sn", "Sn", "Sn", "Sn", "Sn", "Sn", "O", "O", "O", "O", "O", "O", "O", "O", "O", "O", "O", "O", "Sn", "Sn", "Sn", "Sn", "Sn", "Sn", "O", "O", "O", "O", "O", "O", "O", "O", "O", "O", "O", "O", "Sn", "Sn", "Sn", "Sn", "Sn", "Sn", "O", "O", "O", "O", "O", "O", "Ru", "Ru", "Ru", "Ru", "Ru", "Ru", "Ru", "Ru", "Ru", "Ru", "Ru", "Ru", "Ru", "Ru", "Ru", "Ru", "Ru", "Ru", "Ru", "Ru", "Ru", "Ru", "Ru", "Ru", "Ru", "Ru", "Ru", "Ru", "Ru", "Ru", "Ru", "Ru", "Ru", "Ru", "Ru", "Ru", "Ru", "Ru", "Ru", "Ru", "Ru", "Ru", "Ru", "Ru", "Ru", "Ru", "Ru", "Ru", "Ru", "Ru", "Ru", "Ru"], "positions_angstrom": [[-4.739, -6.24, 5.5], [-4.739, 3.252, 5.5], [-4.739, -1.494, 5.5], [-7.601, -0.881, 5.5], [-7.601, -5.627, 5.5], [-1.878, -0.881, 5.5], [-6.362, -2.191, 6.372], [-6.362, -6.936, 6.372], [-6.362, 2.555, 6.372], [-9.223, -4.93, 6.372], [-3.501, -0.184, 6.372], [-3.501, -4.93, 6.372], [-8.072, -3.282, 7.063], [-2.35, 1.464, 7.063], [-2.35, -3.282, 7.063], [-5.211, -8.584, 7.063], [-5.211, 0.908, 7.063], [-5.211, -3.838, 7.063], [-6.555, -1.454, 8.25], [-6.555, -6.2, 8.25], [-6.555, 3.292, 8.25], [-3.694, -5.666, 8.251], [-9.416, -5.666, 8.251], [-3.694, -0.92, 8.251], [-8.227, -2.419, 8.975], [-8.227, -7.165, 8.975], [-2.504, -2.419, 8.975], [-11.088, -4.701, 8.975], [-5.366, 0.045, 8.975], [-5.366, -4.701, 8.975], [-7.017, -3.824, 9.797], [-1.295, 0.922, 9.797], [-7.017, 0.922, 9.797], [-9.879, -3.295, 9.797], [-4.156, 1.451, 9.797], [-4.156, -3.295, 9.797], [-5.481, -5.632, 10.839], [-5.45, 3.868, 10.843], [-5.46, -0.893, 10.833], [-8.324, -1.491, 10.842], [-8.332, -6.228, 10.848], [-2.581, -1.49, 10.829], [-4.298, -7.103, 11.66], [-4.283, 2.354, 11.651], [-4.259, -2.371, 11.61], [-7.178, -4.729, 11.636], [-1.404, -0.002, 11.659], [-7.134, 0.008, 11.628], [-5.938, -3.278, 12.429], [-5.98, -7.978, 12.504], [-5.964, 1.483, 12.46], [-8.824, -3.798, 12.538], [-3.115, 0.836, 12.442], [-3.102, -3.874, 12.413], [-4.432, -6.159, 13.506], [-4.373, 3.276, 13.475], [-4.332, -1.55, 13.47], [-7.264, -0.917, 13.467], [-7.233, -5.526, 13.51], [-1.464, -0.901, 13.509], [-6.05, -2.322, 14.224], [-6.16, -7.011, 14.345], [-6.015, 2.369, 14.369], [-8.958, -4.791, 14.392], [-3.181, -0.098, 14.333], [-3.214, -4.758, 14.269], [-7.65, -3.1, 15.216], [-2.267, 1.634, 14.966], [-2.068, -3.262, 14.995], [-10.612, -3.673, 15.211], [-5.053, 0.557, 14.945], [-4.798, -3.696, 15.206], [-12.132, -1.626, 17.039], [-9.618, -2.77, 17.009], [-12.744, 0.898, 17.058], [-14.222, -3.105, 16.959], [-11.708, -4.24, 17.012], [-14.845, -0.611, 17.057], [-14.008, -5.655, 16.988], [-11.334, -6.751, 17.046], [-16.14, -7.17, 16.96], [-13.502, -8.196, 17.005], [-16.546, -4.543, 16.938], [-15.695, -9.678, 16.925], [-13.069, -10.802, 16.951], [-13.75, -1.724, 19.084], [-11.129, -2.818, 19.07], [-14.23, 0.835, 19.083], [-15.928, -3.201, 19.047], [-13.335, -4.294, 19.052], [-10.702, -5.39, 19.108], [-15.541, -5.741, 19.042], [-12.907, -6.834, 19.09], [-17.722, -7.201, 19.049], [-15.093, -8.302, 19.055], [-12.432, -9.397, 19.008], [-11.536, -0.273, 19.093], [-14.648, -10.841, 19.042], [-12.177, -1.647, 21.191], [-9.536, -2.742, 21.191], [-12.617, 0.908, 21.191], [-14.378, -3.108, 21.191], [-11.737, -4.203, 21.191], [-14.818, -0.552, 21.191], [-13.938, -5.663, 21.191], [-11.297, -6.758, 21.191], [-16.139, -7.123, 21.191], [-13.498, -8.218, 21.191], [-16.579, -4.568, 21.191], [-15.699, -9.679, 21.191], [-13.057, -10.774, 21.191], [-13.791, -1.769, 23.319], [-11.15, -2.864, 23.319], [-14.231, 0.787, 23.319], [-15.992, -3.229, 23.319], [-13.351, -4.324, 23.319], [-10.71, -5.42, 23.319], [-15.552, -5.785, 23.319], [-12.911, -6.88, 23.319], [-17.753, -7.245, 23.319], [-15.112, -8.34, 23.319], [-12.47, -9.436, 23.319], [-11.59, -0.309, 23.319], [-14.672, -10.896, 23.319]]}, "run_times": ["search of a film's placings with PET-MAD (124 atoms): 127 s on 16 vCPUs (AMD EPYC).", "r²SCAN+rVV10 relaxation of a slab, 5 runs (52 to 124 atoms): 120 to 650 s each on 16 vCPUs (AMD EPYC, Intel Xeon).", "r²SCAN+rVV10 levels of a slab (124 atoms): 164 s on 16 vCPUs (AMD EPYC)."]}